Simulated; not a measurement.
{"what": "Modifying a surface, as before an etch: added H, on bare ZrN(100)", "coverage": "6 H atoms in the cell, which is 7.2 per nm², or 3/4 for each (1×1) cell of the unreconstructed face", "series": "The coverage changes, through 1, 2, 4, 6, 8, 12, 16 and 24 in the cell.", "method": "Plane-wave PAW DFT in our DFT code, with a smooth cutoff centred on 570 eV, a shifted 4×4 mesh, a dipole correction, and Gaussian smearing of 0.2 eV, extrapolated to zero. Slabs and gases were relaxed in r²SCAN+rVV10. RPBE and rev-vdW-DF2 are single points on the r²SCAN+rVV10 structures and lattice, and of those only rev-vdW-DF2 has dispersion. The cell keeps the untreated lattice, so a modified layer can be strained. Energies have no zero-point, thermal or spin–orbit terms, and none is a barrier. Each slab's energy had a search for lower electronic states, spin-polarised ones included. Each gas is the lowest of a few shapes, in each functional's own lowest spin, which needn't be the measured ground state.", "starting_surface": "Zr₃₂N₃₂, over 83.8 Å². The slab was cut from the bulk crystal, with 4 atomic layers. The lowest 2 are held at the bulk's places.", "search": "Basin hopping with short anneals, on the learned potentials PET-MAD-XS and PET-MAD-S (1.6), which have no spin, tried 7,193 structures, with the added atoms on the surface, in its bonds and beneath it. From the lowest, 400 more were tried on another learned potential. The lowest structures on like materials and with other added elements were also tried here, first on a learned potential. The surface's own atoms could move, but none was added or lost. A structure didn't count if a molecule had come off (but for a hydride that hydrogen bonds hold), if two like added atoms had bonded, if one lay among the held atoms, or if it stood over 6 Å above the starting top. DFT calculated 20 of them and relaxed 5, with PET-MAD-S choosing the optimiser's steps. DFT ranked them without spin, apart from the few that had a search for lower states. The lowest in this cell needn't be the real surface's form, nor one that it can reach.", "known_errors": "This surface's values haven't been checked against measurements. On elemental metals, r²SCAN+rVV10 overbound 14 measured adatoms by a mean 12% of their bonds (0.41 eV), and RPBE erred by 5%. Against nine measured enthalpies of reactions among main-group gases, the bare electronic energies were off by a mean 2% (0.16 eV) in r²SCAN+rVV10, 8% in RPBE, 5% in rev-vdW-DF2 and 2% in HSE06. Against four of tungsten's fluorides, which also lack spin–orbit coupling, r²SCAN+rVV10 overbound by a mean 7% (0.9 eV). Removal energies haven't been checked against measurements, and aren't etch rates. They can jump by several eV between coverages, with how well the hole heals. Of about 1,600 whose remaining atoms another calculation also reached, a fifth were over 10% lower with the rest in its lowest known form. RPBE's removal energies can be far below the others'. In one test each on Si, TiN and HfO₂, relaxing the slabs in RPBE at its own volume raised them by 1, 5 and 19% (up to 0.65 eV), which closed under a fifth of that difference. A second search, twice as hard and from another seed, ended over 0.05 eV a cell above or below the first in 3 of 78 plain overlayers, and in 33 of 76 rebuilt layers. Those 33 differed by a median 3% of the mean reaction energy (0.04 eV), and four by over 10%. On the same structures and one k-point, VASP differed from our DFT code by a mean 0.7% in both 173 reaction energies (0.01 eV) and 100 removal energies (0.03 eV). Lower structures can still have been missed. A rebuilt layer's shift of levels depends on the structure that its search ended in, which all the methods share. In 76 such layers a second search moved it by a mean 22% (0.24 eV) in r²SCAN+rVV10, and by up to 2 eV, with a change of sign. It moved 78 plain overlayers' shifts by a mean 4%, and seven of those by 0.05 to 0.5 eV.", "lowest_structure_in_r²SCAN+rVV10": "Back bonds broken in the cell: 1. Added atoms that lie beneath a neighbour: 0.", "reaction_energies_eV (negative is downhill)": [{"reaction": "1/2 H₂(g) → H(surface)", "mean_from_the_starting_surface": {"r²SCAN+rVV10": -0.13, "RPBE": 0.14, "rev-vdW-DF2": 0.02}, "methods_on_its_sign": "they disagree", "mean_from_4_to_6_in_the_cell": {"r²SCAN+rVV10": -0.1, "RPBE": 0.17, "rev-vdW-DF2": 0.04}}, {"reaction": "H(g) → H(surface)", "mean_from_the_starting_surface": {"r²SCAN+rVV10": -2.46, "RPBE": -2.15, "rev-vdW-DF2": -2.41}, "methods_on_its_sign": "they agree"}], "taking_off_an_atom": {"about": "The energy to take one atom of the surface into the gas, alone or with ligands from within 5 Å. PET-MAD-S ranked up to 12 unlike atoms that have enough within that reach, mostly with only their own and the nearest others, and DFT relaxed what the easiest of those left behind. That had no further search, so each value is an upper bound on its reaction's energy in this cell. A lone atom was taken from a modified site. Bonds and moves are net changes, since a like atom can drop into the hole. Only these products were tried.", "from_this_surface": [{"leaves_as": "Zr(g)", "its_unpaired_electrons_in_r²SCAN+rVV10": 4, "energy_eV": {"r²SCAN+rVV10": 8.67, "RPBE": 7.87, "rev-vdW-DF2": 9.38}, "methods_on_the_sign": "they agree", "bonds_cut": {"Zr–N": 5, "Zr–H": 1}, "atoms_tried": 5, "largest_move_of_the_rest_Å": 2.22}, {"leaves_as": "NH₃(g)", "its_unpaired_electrons_in_r²SCAN+rVV10": 0, "energy_eV": {"r²SCAN+rVV10": 3.26, "RPBE": 1.6, "rev-vdW-DF2": 2.78}, "methods_on_the_sign": "they agree", "bonds_cut": {"Zr–N": 5, "Zr–H": 6}, "its_ligands": "It had none of its 3 ligands, and took 3 from other atoms.", "atoms_tried": 10, "largest_move_of_the_rest_Å": 0.36}], "from_the_starting_surface": [{"leaves_as": "Zr(g)", "its_unpaired_electrons_in_r²SCAN+rVV10": 4, "energy_eV": {"r²SCAN+rVV10": 8.88, "RPBE": 8.31, "rev-vdW-DF2": 9.48}, "methods_on_the_sign": "they agree", "bonds_cut": {"Zr–N": 5}, "atoms_tried": 1, "largest_move_of_the_rest_Å": 0.18}]}, "the_modified_layer": {"about": "All in r²SCAN+rVV10, as means over each group. For the surface's own atoms, two numbers are the values before and after the modification. Bonds are judged by distance. A back bond joins two of the starting surface's atoms, other than H and terminal groups, and counts as broken once it's 25% longer or another atom has gone into it. ICOHP (more negative for a stronger covalent bond, and not a bond energy) and the bond order ICOBI come from our DFT code's own, still provisional projection, and compare only between bonds of the same elements. Bader's charges are left out where their basins are in doubt. Löwdin's depend on the projection, and show only trends.", "added_atoms": [{"atoms": "6 H, bonded to 2 Zr", "height_over_those_Å": 1.35, "Bader_charge_e": -0.55, "Löwdin_charge_e": -0.25, "H–Zr": {"length_Å": 2.095, "range_Å": [2.06, 2.14], "ICOHP_eV": -2.07, "ICOBI": 0.39}}], "lowest_and_highest_added_atom_over_the_starting_top_Å": [1.51, 1.67], "mean_distance_to_the_nearest_like_added_atom_Å": {"H": 2.44}, "the_surface's_atoms": [{"atoms": "5 Zr, bonded to 1 H of the added atoms", "rise_Å": 0.14, "Bader_charge_e": [1.99, 2.17], "change_of_Löwdin_charge_e": 0.13, "back_bonds_an_atom": {"before": 5.0, "kept": 5.0}, "kept_back_bonds": {"to": "N", "length_Å": [2.268, 2.277], "ICOHP_eV": [-3.69, -3.59], "ICOBI": [0.581, 0.56]}}, {"atoms": "1 Zr, bonded to 3 H of the added atoms", "rise_Å": 0.45, "Bader_charge_e": [1.99, 2.19], "change_of_Löwdin_charge_e": 0.13, "back_bonds_an_atom": {"before": 5.0, "kept": 5.0}, "kept_back_bonds": {"to": "N", "length_Å": [2.268, 2.413], "ICOHP_eV": [-3.68, -2.68], "ICOBI": [0.58, 0.425]}}, {"atoms": "1 Zr, bonded to 4 H of the added atoms", "rise_Å": 0.63, "Bader_charge_e": [2.0, 2.22], "change_of_Löwdin_charge_e": 0.13, "back_bonds_an_atom": {"before": 5.0, "kept": 4.0, "broken": 1.0}, "kept_back_bonds": {"to": "N", "length_Å": [2.293, 2.43], "ICOHP_eV": [-3.58, -2.53], "ICOBI": [0.556, 0.405]}}], "broken_back_bonds_in_the_cell": 1}, "levels_eV": {"work_function_before_and_after": {"r²SCAN+rVV10": [2.29, 4.15], "RPBE": [2.13, 4.0], "rev-vdW-DF2": [2.72, 4.42]}, "its_change": {"r²SCAN+rVV10": 1.86, "RPBE": 1.88, "rev-vdW-DF2": 1.69}}, "other_structures": {"others_that_r²SCAN+rVV10_relaxed_to_within_0.01_to_0.2_eV_a_cell": 3, "some_with_other_sites_or_bonds (which needn't be the next lowest)": [{"r²SCAN+rVV10_energy_above_this_one_eV_a_cell": 0.11, "added_atoms": "6 H bonded to 2 Zr. Broken bonds of the surface's own: 0."}]}, "structure": {"about": "Relaxed in r²SCAN+rVV10, in Cartesian Å, and without its 32 deepest atoms.", "cell": [[9.154, 0.0, 0.0], [0.0, 9.154, 0.0], [0.0, 0.0, 26.0]], "added": ["H 5.68 3.50 10.59", "H 8.14 3.53 10.51", "H 8.13 1.02 10.51", "H 5.62 1.03 10.51", "H 3.40 5.84 10.48", "H 5.86 5.87 10.43"], "others": ["Zr 6.86 2.30 9.40", "Zr 4.68 4.67 9.22", "Zr 2.34 6.82 8.93", "N 9.14 6.84 8.93", "Zr 9.11 0.03 8.92", "N 2.30 0.01 8.91", "Zr 4.63 0.06 8.91", "Zr 9.09 4.51 8.91", "Zr 6.84 6.84 8.89", "N 2.23 4.50 8.79", "Zr 2.30 2.30 8.76", "N 4.52 2.34 8.73", "N 6.87 9.08 8.71", "N 0.06 2.27 8.70", "N 4.58 6.99 8.70", "N 6.88 4.54 8.67", "N 2.29 6.86 6.71", "N 0.00 9.14 6.70", "N 4.57 4.60 6.69", "N 9.15 4.57 6.68", "N 4.58 0.02 6.68", "N 6.87 6.86 6.68", "N 6.86 2.28 6.65", "N 2.29 2.29 6.65", "Zr 4.63 2.33 6.58", "Zr 2.31 4.59 6.57", "Zr 2.29 9.13 6.57", "Zr 0.00 6.85 6.57", "Zr 4.58 6.86 6.56", "Zr 6.87 0.02 6.56", "Zr 6.84 4.55 6.56", "Zr 9.11 2.28 6.55"]}, "run_times": ["r²SCAN+rVV10 relaxation of the starting surface in our DFT code, with other functionals' single points (64 atoms): 1,320 s on 16 vCPUs (AMD EPYC).", "r²SCAN+rVV10 relaxations of a gas in our DFT code, with other functionals' single points, 4 runs (1 to 4 atoms): 29 to 553 s each on 8 vCPUs (AMD EPYC, Intel Xeon).", "relaxations with the treatment undone, on the learned potential PET-MAD-S (1.6): 35 s on 32 vCPUs (AMD EPYC 9755).", "r²SCAN+rVV10 relaxations of the surfaces that products leave behind, in our DFT code, with other functionals' single points, 2 runs (63 to 66 atoms): 654 to 1,684 s each on 32 vCPUs (AMD EPYC, Intel Xeon).", "basin hopping on the learned potentials PET-MAD-XS and PET-MAD-S (1.6), 2 runs (70 atoms): 621 to 631 s each on 16 vCPUs (Intel Xeon).", "random changes to structures, with no calculation, 2 runs: 5 s each on 4 vCPUs (Intel Xeon).", "relaxations with a learned potential, and not DFT, 4 runs (70 atoms): 1 to 19 s each on one shared H100.", "r²SCAN+rVV10 relaxations of a coverage's candidates in our DFT code, with other functionals' single points (70 atoms): 1,519 s on 32 vCPUs (AMD EPYC)."]}